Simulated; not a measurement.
{"formula": "Y4RhIr3", "space_group": "P4/mmm", "property": "Mössbauer parameters", "of": {"nucleus": "193Ir"}, "method": {"name": "r²SCAN", "program": "dft", "known_error": "These runs use the DFT code's usual PAW data, as the ground state did."}, "notes": ["The hyperfine field rests on the calculated magnetic order, leaves out its orbital and dipolar parts, which can be as large, and isn't given as a value. It has hardly been tested at this nucleus, and may be several times off.", "Spin–orbit coupling is left out, which can move the gradients at and beside Ir. In our tests it moved some heavy elements' by next to nothing, and Bi's in Bi₂Se₃ by over half.", "The gradients are those of the magnetic state, whose order, uneven filling of the orbitals or slight distortion can give a site a gradient or an asymmetry that the structure's symmetry forbids."], "caution": "Some of these results are doubtful; see the notes after them.", "values": {"sites": {"Ir1": {"isomer_shift_mm_per_s": 1.58, "quadrupole_splitting_mm_per_s": -0.77, "Vzz_1e21_V_per_m2": -5.01, "asymmetry": 0, "Vzz_axis": "along c", "contact_hyperfine_field_T": null}, "Ir2": {"isomer_shift_mm_per_s": 1.59, "quadrupole_splitting_mm_per_s": -0.34, "Vzz_1e21_V_per_m2": -2.23, "asymmetry": 0, "Vzz_axis": "along c", "contact_hyperfine_field_T": null}, "Ir3": {"isomer_shift_mm_per_s": 1.3, "quadrupole_splitting_mm_per_s": -0.49, "Vzz_1e21_V_per_m2": -3.2, "asymmetry": 0, "Vzz_axis": "along c", "contact_hyperfine_field_T": null}}, "mean_isomer_shift_mm_per_s": 1.49}, "structure": {"cell": {"a": 4.859, "c": 6.758}, "sites": [["Y", "4i", 0, 0.5, 0.2503], ["Rh", "1a", 0, 0, 0], ["Ir", "1b", 0, 0, 0.5], ["Ir", "1c", 0.5, 0.5, 0], ["Ir", "1d", 0.5, 0.5, 0.5]], "relaxed_in": "r²SCAN", "starting_structure": "a calculated one from the Alexandria database"}, "ground_state": {"method": "r²SCAN", "program": "dft", "energy_above_hull_meV_per_atom": 2, "magnetic_order": "ferromagnetic", "kind_of_order_is_decided_in_this_method": false}, "notes_on_the_results": {"notes": ["The parameters are for atoms at rest. Velocities are for the γ ray of 73 keV. The splitting has the sign of eQVzz, for the ground level's tabulated quadrupole moment Q of +751 mb (Stone, IAEA, INDC(NDS)-0833, 2021). A site's number counts its element's sites in the structure's order.", "At Ir1 the calculation gives a contact hyperfine field of +79.1 T, counted as positive along the crystal's net spin moment.", "At Ir2, a coarser mesh of k-points changes the quadrupole splitting by 0.03 mm/s.", "At Ir2 the calculation gives a contact hyperfine field of −17.8 T, counted as positive along the crystal's net spin moment.", "At Ir3, a coarser mesh of k-points changes the quadrupole splitting by 0.03 mm/s.", "At Ir3 the calculation gives a contact hyperfine field of +64.5 T, counted as positive along the crystal's net spin moment.", "By Löwdin's projections in the DFT code, Ir1's d orbitals hold 8.13 electrons, and dxy + dx²−y² − (dxz + dyz)/2 − dz² is −0.01, with z along the axis of Vzz; Ir2's d orbitals hold 8.15 electrons, and dxy + dx²−y² − (dxz + dyz)/2 − dz² is +0.04, with z along the axis of Vzz; Ir3's d orbitals hold 8.14 electrons, and dxy + dx²−y² − (dxz + dyz)/2 − dz² is +0.02, with z along the axis of Vzz. These counts move charge from anions to cations, so they compare only between sites with like neighbours, and to about 0.03 electron. A positive imbalance makes Vzz more positive, but uneven p orbitals, which aren't counted, often outweigh it.", "The isomer shift is against Ir metal, from the density at the nucleus by a straight line that is fitted to the measured shifts of 7 sites. So few sites make the known error itself unsure, and five of them are complex ions, which we calculated in salts of our own choice.", "The remaining notes are on the crystal's structure and ground state.", "The magnetic order is undecided, since the lowest states are too close to rank with confidence. DFT often gives a metal weak moments that the real one lacks, so this one's may not be real."]}, "run_times": {"this_property": ["r²SCAN single point with electric field gradients (8 atoms, 2,592 k-points, spin-polarised): 48 s on 16 vCPUs (Intel Xeon).", "r²SCAN single point with electric field gradients on a coarser k-mesh as a check (8 atoms, 1,210 k-points, spin-polarised): 4.0 min on 4 vCPUs (Intel Xeon).", "r²SCAN single point (8 atoms, 576 k-points, spin-polarised): 84 s on 4 vCPUs (AMD EPYC).", "Together these used 34 vCPU-minutes."]}}